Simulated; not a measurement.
{"formula": "YSc3Zn8", "space_group": "P3m1", "property": "relaxed structure and formation energy", "method": {"name": "r²SCAN", "program": "dft", "known_error": "On alloys and other crystals with few anions or none in our tests, it missed measured formation enthalpies by 0.05 eV per atom and volumes by 1.5% on average. Its competing phases and elements may have used any of our builds. Put on one zero, their energies agreed within 0.13 meV per atom in nine of ten, but about one magnetic run in fifty ended in another state."}, "notes": ["A learned potential took the relaxation's first steps, and DFT finished it. No distortion of lower symmetry was looked for, except any that an order of spins or orbitals brings, so the crystal may be unstable against one.", "The hull is built from a list of measured and predicted phases of these elements, in the same method. Most of those were relaxed by a learned potential and then loosely by DFT, which in a few left the potential's cell as it was.", "In our tests the cohesive energies of 22 transition metals missed by 0.4 eV per atom on average, and a compound carries its elements' errors in proportion.", "The states at the Fermi level are averaged over about 0.1 eV.", "A label such as Sc1 counts that element's sites, in the structure's order.", "The formation energy is relative to hcp Y (ferromagnetic in r²SCAN, unlike the real metal; the moments lower that metal by about 40 meV per Y atom), hcp Sc (ferromagnetic in r²SCAN, unlike the real metal; the moments lower that metal by about 40 meV per Sc atom) and hcp Zn.", "Our list of phases has no other structure of this formula, so none was compared."], "values": {"formation_energy_eV_per_atom": -0.377, "energy_above_hull_meV_per_atom": 47, "cohesive_energy_eV_per_atom": 2.71, "band_gap_eV": 0.0, "states_at_fermi_level_per_eV_per_atom": 0.71, "unenhanced_sommerfeld_coefficient_mJ_per_K2_per_mol_of_atoms": 1.68, "density_g_per_cm3": 6.04, "volume_Å3_per_atom": 17.11, "magnetic_order": "none", "dimensions_of_bonding": 3, "is_polar": true, "nearest_neighbours_Å": {"Zn–Zn": 2.57, "Sc–Zn": 2.96, "Y–Zn": 3.09}, "neighbours": {"Y": "12 Zn (9 at 3.09 and 3 at 3.10 Å) and 4 Sc (1 at 3.24 and 3 at 3.26 Å)", "Sc1": "12 Zn (3 at 2.96, 3 at 3.09 and 6 at 3.10 Å), 3 Sc at 3.19 Å and 1 Y at 3.24 Å", "Sc2": "12 Zn (3 at 2.97 and 9 at 3.09 Å) and 4 Sc (1 at 3.17 and 3 at 3.19 Å)", "Sc3": "12 Zn (6 at 3.07, 3 at 3.11 and 3 at 3.13 Å), 1 Sc at 3.17 Å and 3 Y at 3.26 Å", "Zn1": "6 Zn (3 at 2.60 and 3 at 2.62 Å) and 6 Sc at 3.09 Å [icosahedron]", "Zn2": "6 Zn (3 at 2.65 and 3 at 2.67 Å), 3 Y at 3.10 Å and 3 Sc at 3.11 Å [icosahedron]", "Zn3": "6 Zn at 2.57 to 2.71 Å, 4 Sc (1 at 2.97, 2 at 3.10 and 1 at 3.13 Å) and 2 Y at 3.09 Å [icosahedron]", "Zn4": "6 Zn at 2.59 to 2.70 Å, 5 Sc (1 at 2.96, 2 at 3.07 and 2 at 3.09 Å) and 1 Y at 3.09 Å [icosahedron]"}, "lowest_mixture_of_other_formulas": [{"formula": "ScZn2", "space_group": "P6/mmm", "share_of_atoms": 0.5, "formation_energy_eV_per_atom": -0.407, "structure_is_by_analogy": true}, {"formula": "YScZn4", "space_group": "P6/mmm", "share_of_atoms": 0.5, "formation_energy_eV_per_atom": -0.439, "structure_is_by_analogy": true}], "energy_above_that_mixture_meV_per_atom": 47}, "structure": {"cell": {"a": 5.282, "c": 8.498}, "sites": [["Y", "1a", 0, 0, 0], ["Sc", "1a", 0, 0, 0.3811], ["Sc", "1b", "1/3", "2/3", 0.4919], ["Sc", "1b", "1/3", "2/3", 0.8649], ["Zn", "1c", "2/3", "1/3", 0.4363], ["Zn", "1c", "2/3", "1/3", 0.9341], ["Zn", "3d", 0.4956, 0.5044, 0.1893], ["Zn", "3d", 0.8368, 0.1632, 0.6812]], "relaxed_in": "r²SCAN", "before_relaxation": {"source": "a calculated one from the Alexandria database", "space_group": "P3m1", "cell": {"a": 5.344, "c": 8.535}, "sites": [["Y", "1a", 0, 0, 0], ["Sc", "1a", 0, 0, 0.3805], ["Sc", "1b", "1/3", "2/3", 0.4895], ["Sc", "1b", "1/3", "2/3", 0.862], ["Zn", "1c", "2/3", "1/3", 0.4342], ["Zn", "1c", "2/3", "1/3", 0.9332], ["Zn", "3d", 0.4956, 0.5044, 0.1875], ["Zn", "3d", 0.8366, 0.1634, 0.6805]]}}, "notes_on_the_results": {"notes": ["No lower state came from starting with parallel or opposed spins."]}, "run_times": {"relaxation_and_ground_state": ["The learned potential PET-MAD, first guess at the structure, which DFT may not use (12 atoms): 12 s on 4 vCPUs (AMD EPYC).", "r²SCAN single point, 17 runs (12 atoms): from 16 s (288 k-points, light settings) to 69 s (240 k-points, spin-polarised, light settings) on 4 vCPUs (AMD EPYC), summing to 12 min.", "r²SCAN single point, 2 runs (24 atoms, spin-polarised, light settings): 29 s (144 k-points) and 55 s (120 k-points) on 16 vCPUs (AMD EPYC).", "r²SCAN relaxation (12 atoms, 240 k-points, 5 steps): 8 s on 16 vCPUs (AMD EPYC).", "r²SCAN single point with band energies (12 atoms, 288 k-points, bands at 141 k-points): 15 s on 16 vCPUs (AMD EPYC).", "Together these used 77 vCPU-minutes."]}}